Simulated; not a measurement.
{"material": "Fm-3m Co₂FeSi(110) on Fm-3m Fe₃Si(110)", "family": "joints between two conductors", "design": {"substrate": "Fe3Si", "film": "Co2FeSi", "fit": 1}, "method": "One abrupt interface between two stoichiometric slabs in vacuum, at 0 K, with the film strained to the substrate. Indices are on the axes of each space group's standard setting. Each crystal was relaxed beforehand in r²SCAN+rVV10 in VASP. The learned potential PET-MAD ranked its faces and endings, and with D3 chose the arrangement, and but for magnetic metals and some other magnets set the film's thinning and inner displacements and each slab's far face, which DFT holds as they are. r²SCAN+rVV10 in our DFT code (PAW, 480 eV, dipole correction) relaxed up to 6 Å on each side of the interface, and the same atoms of each slab alone, for up to three pairs of endings. The values are those of the pair with the highest work of separation less the cost of its two cuts, which is the potential's less what the bare slabs gain in DFT.", "check_against_measurements": {"summary": "The works were compared with published values for 30 pairs. The 6 pairs of solid elements, whose values rest on estimated surface energies, were 0.27 J/m² off (root mean square), but the 24 of a metal on a carbide, nitride or boride, mostly measured as liquid drops and then raised by 28% (the median by which the solid metals' calculated surface energies exceed their liquids' measured surface tensions), were 1.3 J/m² too high on average, and their differences hardly beat predicting none (1.15 against 1.26 J/m²). The work functions of 41 faces, nearly all of elements, were 0.31 eV off, and 0.11 eV too low on average. Works between other compounds, and the distance, are unchecked. About a fifth of the library was added after this comparison: most of its magnets, ordered alloys and semimetals, every crystal of over 24 atoms, and those with Pr, Nd or a noble gas.", "properties": {"work of separation": {"bar": "missed, with an error in a change of 1.18 J/m², against a bar of 0.45 and 1.44 for predicting no change", "least_change_taken_as_resolved": "1.45 J/m²"}, "contact potential": {"bar": "missed, with an error in a change of 0.41 eV, against a bar of 0.30 and 0.82 for predicting no change", "least_change_taken_as_resolved": "0.45 eV"}}}, "warnings": ["r²SCAN often makes a magnetic metal's moments too large, as it may Fe₃Si's.", "r²SCAN often makes a magnetic metal's moments too large, as it may Co₂FeSi's.", "Only one relative direction of the two magnets' spins was tried, with their net moments parallel.", "Nothing tests how far the two crystals would react in time, or whether this interface could be grown. Other faces, endings or oxygen contents can give very different values."], "substrate": {"formula": "Fe3Si", "space_group": "Fm-3m", "lattice_lengths_A": [5.609, 5.609, 5.609], "face": "(110)", "cells_in_the_ending": 1, "outer_planes_before_relaxing": "Fe₃Si, Fe₃Si at 2.0 Å", "on_the_relaxed_bare_face": "each element's outermost atom lies at a depth of 0.0 Å for Fe and 0.1 Å for Si", "bare_work_function_eV": 4.82}, "film": {"formula": "Co2FeSi", "space_group": "Fm-3m", "lattice_lengths_A": [5.587, 5.587, 5.587], "face": "(110)", "cells_in_the_ending": 1, "outer_planes_before_relaxing": "Co₂FeSi, Co₂FeSi at 2.0 Å", "on_the_relaxed_bare_face": "each element's outermost atom lies at a depth of 0.0 Å for Si, 0.0 Å for Fe and 0.1 Å for Co", "note": "The lattice lengths are the unstrained crystal's, and the bare levels the strained film's.", "bare_work_function_eV": 4.94}, "fit": "1 cell of Co₂FeSi(110) on 1 of Fe₃Si(110), with [1-10] along [1-10], in 22.2 Å² and 48 atoms; the film is strained by +0.4% and +0.4% in the plane and −0.4% along its normal", "values": {"work_of_separation_J_per_m2": 5.23, "shortest_distance_across_A": 2.38, "contact_potential_eV": 0.12}, "standard_errors": {}, "definitions": {"work_of_separation_J_per_m2": "The energy to part the interface into two relaxed slabs, with the film still strained.", "shortest_distance_across_A": "The shortest distance between an atom of the substrate and one of the film.", "contact_potential_eV": "The film's work function less the substrate's, on the bare faces that join."}, "search": ["the learned potential PET-MAD, with D3's dispersion, relaxed 32 placings, and has a work of separation of 5.97 J/m² for this one", "Fe₃Si ends, before relaxing and in one cell of its face, in Fe₃Si, Fe₃Si at 2.0 Å", "Co₂FeSi ends, before relaxing and in one cell of its face, in Co₂FeSi, Co₂FeSi at 2.0 Å", "the potential has no spin, and was given Cr in place of Fe and Ni in place of Co", "in the search, magnetic Fe₃Si kept its bulk's structure throughout", "in the search, magnetic Co₂FeSi kept its bulk's structure throughout"], "other_endings": [], "bonding": "shortest distance across 2.38 Å (Fe–Fe, the film's atom first); contacts within 1.17 times their covalent radii and 0.7 Å of both atoms' shortest: Fe–Fe 9.0 per nm² at 2.38 Å, Si–Fe 18.0 per nm² at 2.40–2.79 Å, Co–Si 9.0 per nm² at 2.44 Å, Co–Fe 27.0 per nm² at 2.45–2.81 Å, Fe–Si 9.0 per nm² at 2.77 Å", "magnetism": ["bulk Fe₃Si is ferromagnetic, with 2.1 to 2.6 µB on Fe and 6.5 µB for each formula unit, which came lowest from 10 collinear starts in VASP's r²SCAN before it was relaxed, by 89 meV for each magnetic atom; longer and non-collinear orders weren't tried, and the real crystal's may differ", "in our DFT code's spheres, which differ from VASP's, its magnetic atoms nearest the interface have 2.0 to 2.8 µB on Fe, against 2.7 to 2.8 µB on Fe at the bare face; inside the slab they have 2.1 to 2.6 µB on Fe", "bulk Co₂FeSi is ferromagnetic, with 1.5 µB on Co and 3.1 µB on Fe and 6.0 µB for each formula unit, which came lowest from 10 collinear starts in VASP's r²SCAN before it was relaxed, by 186 meV for each magnetic atom; longer and non-collinear orders weren't tried, and the real crystal's may differ", "in our DFT code's spheres, which differ from VASP's, its magnetic atoms nearest the interface have 1.4 µB on Co and 2.9 µB on Fe, against 1.5 µB on Co and 3.2 µB on Fe at the bare face; inside the slab they have 1.5 µB on Co and 3.1 µB on Fe", "with spins started as in the bulk, the joined cell has 74.4 µB, and its parts 76.8"], "moments_of_the_structures_atoms_bohr_magnetons": [2.81, 2.65, 2.65, -0.11, 2.65, 2.09, 2.09, -0.1, 2.64, 2.09, 2.09, -0.09, 2.64, 2.11, 2.11, -0.09, 2.66, 2.11, 2.11, -0.09, 2.75, 1.95, 1.95, -0.07, 1.58, 1.58, 3.12, -0.05, 1.48, 1.48, 3.03, -0.02, 1.46, 1.46, 3.06, -0.02, 1.47, 1.47, 3.06, -0.01, 1.44, 1.44, 3.03, -0.02, 1.37, 1.37, 2.91, -0.04], "structure": {"cell_A": [[3.966, 0.0, 0.0], [0.0, 5.609, 0.0], [0.0, 0.0, 35.84]], "symbols": "Fe Fe Fe Si Fe Fe Fe Si Fe Fe Fe Si Fe Fe Fe Si Fe Fe Fe Si Fe Fe Fe Si Co Co Fe Si Co Co Fe Si Co Co Fe Si Co Co Fe Si Co Co Fe Si Co Co Fe Si", "substrate_atoms": 24, "positions_from_the_learned_potential_A": [[1.98, 2.8, 7.08], [0.0, 4.21, 7.08], [0.0, 1.4, 7.08], [1.98, 0.0, 7.08], [0.0, 0.0, 9.07], [1.98, 1.4, 9.07], [1.98, 4.21, 9.07], [0.0, 2.8, 9.07], [1.98, 2.8, 11.05], [0.0, 4.21, 11.05], [0.0, 1.4, 11.05], [1.98, 5.61, 11.05], [0.0, 0.0, 13.03], [1.98, 1.4, 13.03], [1.98, 4.21, 13.03], [0.0, 2.8, 13.03], [1.98, 2.8, 15.02], [0.0, 4.21, 15.02], [0.0, 1.4, 15.02], [1.98, 0.0, 15.02], [0.0, 0.0, 17.0], [1.98, 1.4, 17.0], [1.98, 4.21, 17.0], [0.0, 2.8, 17.0], [1.99, 4.21, 28.76], [1.99, 1.4, 28.76], [0.01, 0.0, 28.76], [0.01, 2.81, 28.76], [0.01, 1.4, 26.79], [0.01, 4.21, 26.79], [1.99, 2.81, 26.79], [1.99, 0.0, 26.79], [1.99, 4.21, 24.82], [1.99, 1.4, 24.82], [0.01, 0.0, 24.82], [0.01, 2.81, 24.82], [0.01, 1.4, 22.85], [0.01, 4.21, 22.85], [1.99, 2.81, 22.85], [1.99, 0.0, 22.85], [1.99, 4.21, 20.89], [1.99, 1.4, 20.89], [0.01, 0.0, 20.89], [0.01, 2.81, 20.89], [0.01, 1.4, 18.92], [0.01, 4.21, 18.92], [1.99, 2.81, 18.92], [1.99, 0.0, 18.92]], "relaxed_positions_A": [[1.98, 2.8, 7.08], [0.0, 4.21, 7.08], [0.0, 1.4, 7.08], [1.98, 0.0, 7.08], [0.0, 0.0, 9.07], [1.98, 1.4, 9.07], [1.98, 4.21, 9.07], [0.0, 2.8, 9.07], [1.98, 2.8, 11.05], [0.0, 4.21, 11.05], [0.0, 1.4, 11.05], [1.98, 5.61, 11.05], [0.0, 0.0, 13.03], [1.98, 1.4, 13.04], [1.98, 4.21, 13.04], [0.0, 2.8, 13.04], [1.98, 2.8, 15.01], [0.0, 4.21, 15.01], [0.0, 1.4, 15.01], [1.98, 0.0, 15.03], [0.0, 0.0, 16.97], [1.98, 1.41, 17.0], [1.98, 4.2, 17.0], [0.0, 2.8, 16.99], [1.99, 4.21, 28.78], [1.99, 1.4, 28.78], [0.0, 0.0, 28.78], [0.0, 2.81, 28.78], [0.0, 1.4, 26.81], [0.0, 4.21, 26.81], [1.99, 2.81, 26.81], [1.99, 0.0, 26.81], [1.99, 4.21, 24.84], [1.99, 1.4, 24.84], [0.0, 0.0, 24.84], [0.0, 2.81, 24.84], [0.0, 1.41, 22.89], [0.0, 4.2, 22.89], [1.99, 2.81, 22.87], [1.99, 0.0, 22.88], [1.99, 4.21, 20.93], [1.99, 1.4, 20.93], [0.0, 0.0, 20.91], [0.0, 2.8, 20.91], [0.0, 1.4, 18.99], [0.0, 4.21, 18.99], [1.99, 2.8, 18.93], [1.99, 0.0, 18.94]], "largest_force_eV_per_A": 0.023}, "run_times": ["structure search with the learned potential PET-MAD and D3 (48 atoms): 76 s on 16 vCPUs (Intel Xeon).", "r²SCAN+rVV10 relaxation of a slab in our DFT code, 3 runs (24 to 48 atoms): 120 to 564 s each on 16 vCPUs (AMD EPYC).", "r²SCAN+rVV10 single point of a slab in our DFT code, 3 runs (24 to 48 atoms): 42 to 519 s each on 16 vCPUs (AMD EPYC, Intel Xeon)."]}